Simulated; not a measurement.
{"formula": "Fe4(C2O4)(PO4)2·2H2O", "space_group": "P2_1/c", "property": "band gap", "method": {"name": "HSE06, without phonons or spin–orbit coupling", "program": "dft", "known_error": "In our tests on 44 magnetic insulators of 3d metals, HSE06 missed the measured gap, mostly an edge of absorption, by 0.7 eV on average, and was usually too wide."}, "notes": ["Excitations within a partly filled d shell can absorb light far below this gap.", "Coordinates of k are in the reciprocal axes of the conventional cell.", "The remaining notes are on the crystal's structure and ground state.", "r²SCAN+U+rVV10 can choose the wrong magnetic order, or give one to a crystal that really has none."], "caution": "The crystal's structure or ground state is in some doubt; see the notes after the results.", "structure": {"cell": {"a": 7.928, "b": 4.797, "c": 15.601, "beta": 116.02}, "sites": [["Fe", "4e", 0.0762, 0.0298, 0.3624], ["Fe", "4e", 0.3931, 0.5231, 0.3047], ["H", "4e", 0.1362, 0.7593, 0.0215], ["H", "4e", 0.2932, 0.5317, 0.0379], ["C", "4e", 0.4341, 0.1246, 0.9924], ["P", "4e", 0.1886, 0.528, 0.6897], ["O", "4e", 0.0398, 0.6463, 0.5959], ["O", "4e", 0.1508, 0.6674, 0.7706], ["O", "4e", 0.1823, 0.2092, 0.693], ["O", "4e", 0.2105, 0.6691, 0.9923], ["O", "4e", 0.3342, 0.1977, 0.9069], ["O", "4e", 0.3864, 0.6351, 0.7101], ["O", "4e", 0.4373, 0.2374, 0.0652]], "relaxed_in": "r²SCAN+U+rVV10 (U = 2.5 eV on Fe)", "starting_structure": "a calculated one from the Materials Project"}, "values": {"band_gap_eV": 2.9, "gap_type": "direct", "valence_top_at": "zone-boundary point k = (0, 0.5, 0)", "conduction_bottom_at": "zone-boundary point k = (0, 0.5, 0)", "least_direct_gap_eV": 2.9, "sizes_of_the_largest_moments_within_atomic_spheres_μB": {"Fe": 3.42}}, "ground_state": {"method": "r²SCAN+U+rVV10", "program": "dft", "energy_above_hull_meV_per_atom": 30, "band_gap_eV": 2.18, "magnetic_order": "antiferromagnetic"}, "notes_on_the_results": {"notes": ["The remaining notes are on the crystal's structure and ground state.", "Learned potentials relaxed some other structures of this formula and put them higher, and DFT didn't calculate them, so one may still be lower."]}, "run_times": {"this_property": ["HSE06 single point with band energies (52 atoms, 18 k-points, bands at 7 k-points, spin-polarised): 2.5 min on 32 vCPUs (AMD EPYC)."]}}